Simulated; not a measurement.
{"formula": "In4SnBr6", "space_group": "P4/mnc", "property": "relaxed structure and formation energy", "method": {"name": "r²SCAN+rVV10", "program": "our DFT code"}, "notes": ["A learned potential took the relaxation's first steps, and DFT finished it. No distortion of lower symmetry was looked for, except any that an order of spins or orbitals brings, so the crystal may be unstable against one.", "The values with spin–orbit coupling rest on a further run, with no atom moved. All the others leave it out. In our tests on six compounds, our DFT code and VASP differed by 0.01 eV per atom on average in the coupling's effect on the formation energy.", "The hull is built from a list of measured and predicted phases of these elements, in the same method. Most of those were relaxed by a learned potential and then loosely by DFT, which in a few left the potential's cell as it was.", "A label such as Br1 counts that element's sites, in the structure's order.", "The formation energy is relative to fcc In, grey Sn and solid Br₂.", "Our list of phases has no other structure of this formula, so none was compared.", "The gap of a halide in r²SCAN+rVV10 is typically 25 to 35% too narrow, by our tests."], "values": {"formation_energy_eV_per_atom": -0.736, "energy_above_hull_meV_per_atom": 37, "cohesive_energy_eV_per_atom": 2.82, "band_gap_eV": 1.6, "gap_is_direct": false, "least_direct_gap_eV": 1.83, "density_g_per_cm3": 5.07, "volume_Å3_per_atom": 31.48, "magnetic_order": "none", "formation_energy_with_spin_orbit_eV_per_atom": -0.726, "band_gap_with_spin_orbit_eV": 1.56, "least_direct_gap_with_spin_orbit_eV": 1.8, "dimensions_of_bonding": 3, "is_polar": false, "nearest_neighbours_Å": {"Sn–Br": 2.9, "In–Br": 3.24}, "neighbours": {"In": "8 Br at 3.24 to 3.72 Å and 1 In at 3.54 Å", "Sn": "6 Br (2 at 2.90 and 4 at 2.97 Å) [SnBr₆ octahedron]", "Br1": "1 Sn at 2.90 Å and 4 In at 3.29 Å", "Br2": "1 Sn at 2.97 Å and 6 In (2 at 3.24, 2 at 3.53 and 2 at 3.72 Å)"}, "lowest_mixture_of_other_formulas": [{"formula": "In7Br9", "space_group": "Pa-3", "share_of_atoms": 0.727, "formation_energy_eV_per_atom": -0.812, "structure_is_from": "the Materials Project"}, {"formula": "InBr3", "space_group": "C2/m", "share_of_atoms": 0.182, "formation_energy_eV_per_atom": -1.007, "structure_is_from": "the Materials Project"}, {"formula": "Sn", "share_of_atoms": 0.091}], "energy_above_that_mixture_meV_per_atom": 37}, "structure": {"cell": {"a": 8.505, "c": 9.575}, "sites": [["In", "8g", 0.1473, 0.6473, 0.25], ["Sn", "2a", 0, 0, 0], ["Br", "4e", 0, 0, 0.3029], ["Br", "8h", 0.1552, 0.3125, 0]], "relaxed_in": "r²SCAN+rVV10", "before_relaxation": {"source": "a calculated one from the Alexandria database", "space_group": "P4/mnc", "cell": {"a": 8.791, "c": 9.751}, "sites": [["In", "8g", 0.1563, 0.6563, 0.25], ["Sn", "2a", 0, 0, 0], ["Br", "4e", 0, 0, 0.3012], ["Br", "8h", 0.1463, 0.3084, 0]]}}, "notes_on_the_results": {"notes": ["Through its 8 Br, In shares faces with 7 In and 2 Sn, edges with 2 In, and corners with 10 In and 2 Sn. Through its 6 Br, Sn shares faces with 8 In, and corners with 8 In.", "No moments survive from a start with parallel spins.", "The band gap is indirect, from a point near k = (0.27, 0.27, 0.27) to Γ. The least direct gap lies at a point near k = (0.09, 0.08, 0). Here k is in the reciprocal axes of the conventional cell."], "on_the_method": {"known_error": "On compounds with a large volume per atom in our tests, it missed measured formation enthalpies by 0.06 eV per atom and volumes by 1.7% on average. Its competing phases and elements may have used any of our builds. Put on one zero, their energies agreed within 0.13 meV per atom in nine of ten, but about one magnetic run in fifty ended in another state."}}, "run_times": {"relaxation_and_ground_state": ["The learned potential PET-MAD, first guess at the structure, which DFT may not use (22 atoms): 12 s on 4 vCPUs (AMD EPYC).", "Our DFT code, r²SCAN+rVV10 single point (22 atoms, 3×3×3 k-mesh, spin-polarised): 8 s on 16 vCPUs (Intel Xeon).", "Our DFT code, r²SCAN+rVV10 single point (22 atoms, 8 k-points): 19 s on 4 vCPUs (Intel Xeon).", "Our DFT code, r²SCAN+rVV10 relaxation, 2 runs (22 atoms): 15 s (54 k-points, 2 steps) and 17 s (3×3×3 k-mesh, 7 steps) on 16 vCPUs (Intel Xeon).", "Our DFT code, r²SCAN+rVV10 single point with band energies, 4 runs (22 atoms, 3×3×3 k-mesh): from 13 s (bands at 18 k-points) to 28 s (bands at 53 k-points) on 16 vCPUs (Intel Xeon), summing to 75 s.", "Our DFT code, r²SCAN+rVV10+SOC single point with band energies (22 atoms, 8 k-points, bands at 14 k-points): 35 s on 16 vCPUs (Intel Xeon).", "Together these used 42 vCPU-minutes."]}}